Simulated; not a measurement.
{"material": "amorphous Al₅₄Lu₄₆ oxynitride with 19% N", "family": "amorphous high-κ oxides", "design": {"base": "Al", "second": "Lu", "second_percent": 46, "third": null, "third_percent": 0, "fourth": null, "fourth_percent": 0, "nitrogen": 19}, "nominal_atomic_percent": {"Al": 22.79, "Lu": 19.41, "N": 10.98, "O": 46.82}, "method": "One cell of this glass, which learned potentials quenched from the melt and DFT then relaxed. One cell's values scatter about the glass's. Springs kept the hot anions from pairing. So fast a quench leaves more disorder than a real glass has, and the composition may really crystallise or unmix. VASP then calculated the cells in r²SCAN+rVV10 at one k-point, without spin. A cell counts as relaxed if no force is over 0.15 eV/Å. A learned potential proposes how the ions follow a strain or a field, and directions in which it slides are pinned. That can leave one cell's modulus a fifth too high. The moduli are Voigt's averages, an upper bound. Neighbours are counted within 1.32 times the cation's usual distance to its three nearest anions, and their means are over the cations. The mean bond length averages each kind of bond's median. The formation energy is from the elements' crystals and molecules, whose runs had their own cutoff and k-meshes, with no correction. The electrons' responses are plain r²SCAN's. The spectrum is of independent electrons on a finer mesh, with the empty bands raised by HSE06's shift. Tauc's line is fitted where α is 30,000 to 200,000 per cm, and no gap is given where it ends well below the cells' lowest transitions. The index is at 633 nm, from ε∞ in a finite field, with that spectrum's dispersion.", "check_against_measurements": {"summary": "Against measurements on dense films and bulk glasses of oxides and oxynitrides, this method's mean error, and its root-mean-square error in a change, were: density 1% low and 5% (45 cases); Young's modulus 18% low and 21% (29 cases); index 1% high and 3% (34 cases); dielectric constant κ 3% low and 37% (76 cases); Tauc gap 13% low and 23% (31 cases, and 1 with no value). Over amorphous materials of all sorts, they were 1% high and 2% for 50 bond lengths, and 1% high and 13% for 53 coordination numbers. No formation energy or thermal conductivity was compared.", "properties": {"density": {"bar": "met", "least_change_taken_as_resolved": "12%"}, "Young's modulus": {"bar": "missed, with an error in a change of 21% (23% among films), against a bar of 11% and 64% for predicting no change", "least_change_taken_as_resolved": "26%"}, "refractive index": {"bar": "missed, with an error in a change of 4.1% among films, against a bar of 3.5% and 19% for predicting no change", "least_change_taken_as_resolved": "7%"}, "dielectric constant κ": {"bar": "missed, with an error in a change of 37% (45% among films), against a bar of 15% and 90% for predicting no change", "least_change_taken_as_resolved": "57%"}, "Tauc gap": {"bar": "missed, with an error in a change of 23%, against a bar of 9% and 39% for predicting no change", "least_change_taken_as_resolved": "26%"}, "mean bond length": {"bar": "missed, with an error in a change of 2.7% among films, against a bar of 2% and 22% for predicting no change", "least_change_taken_as_resolved": "4%"}, "mean coordination number": {"bar": "missed, with an error in a change of 13% (15% among films), against a bar of 10% and 69% for predicting no change", "least_change_taken_as_resolved": "17%"}}}, "atoms_in_the_cell": {"Al": 22, "Lu": 19, "N": 11, "O": 45}, "density_g_per_cm3": 6.141, "youngs_modulus_gpa": 133.23, "mean_coordination": 5.0, "mean_bond_length_angstrom": 2.051, "formation_energy_ev_per_atom": -3.036, "bulk_modulus_gpa": 103.516, "shear_modulus_gpa": 51.82, "failures": [], "structure_from_the_learned_potential": {"cubic_cell_side_angstrom": 10.937, "positions_angstrom": {"Al": [[7.532, 6.022, 5.878], [0.477, 10.104, 5.404], [4.269, 9.746, 2.228], [6.466, 3.478, 4.627], [3.2, 7.109, 0.677], [4.548, 5.268, 6.062], [9.115, 8.914, 1.245], [9.102, 9.305, 9.306], [0.575, 3.594, 6.987], [6.475, 0.752, 5.28], [0.625, 8.448, 9.3], [9.91, 3.563, 1.73], [2.869, 2.566, 9.919], [9.001, 3.367, 4.703], [2.111, 5.611, 8.782], [3.491, 9.918, 8.005], [4.863, 5.454, 2.889], [6.401, 10.708, 8.396], [10.89, 3.573, 9.717], [10.288, 6.315, 8.117], [6.902, 3.357, 1.631], [6.776, 8.856, 3.885]], "Lu": [[3.066, 10.286, 10.801], [0.955, 0.482, 8.378], [4.901, 7.145, 8.293], [7.902, 5.224, 10.403], [4.068, 1.979, 6.733], [4.308, 1.905, 2.711], [5.671, 1.484, 10.571], [10.828, 6.654, 0.58], [8.996, 1.25, 7.689], [9.239, 0.318, 3.745], [8.981, 0.768, 0.236], [8.898, 8.629, 6.364], [2.156, 4.102, 1.388], [8.222, 6.406, 2.861], [1.028, 2.405, 4.411], [6.459, 7.948, 0.575], [0.705, 9.255, 2.693], [3.586, 8.102, 4.987], [4.594, 4.745, 10.448]], "N": [[5.665, 3.639, 2.935], [10.684, 2.53, 8.243], [2.031, 9.495, 9.079], [9.818, 10.513, 1.846], [4.145, 6.078, 4.49], [7.773, 2.05, 5.114], [4.841, 10.352, 9.314], [1.826, 4.09, 9.96], [3.728, 5.521, 1.39], [7.856, 4.795, 4.578], [10.158, 8.23, 8.126]], "O": [[1.658, 7.7, 1.218], [3.845, 2.774, 0.511], [6.156, 6.393, 9.931], [5.205, 3.652, 5.881], [10.127, 2.72, 0.2], [4.302, 2.633, 8.897], [3.432, 6.594, 9.859], [2.045, 2.871, 6.269], [10.383, 8.679, 10.68], [10.491, 3.518, 5.566], [4.909, 1.2, 4.597], [4.121, 8.612, 6.972], [3.56, 5.563, 7.582], [7.365, 10.279, 4.705], [5.95, 0.627, 6.938], [5.02, 9.082, 3.667], [10.498, 10.917, 6.704], [4.339, 8.497, 0.911], [7.566, 8.682, 2.335], [9.979, 9.34, 4.671], [9.868, 2.64, 3.226], [0.511, 0.435, 4.176], [0.178, 4.819, 1.752], [7.512, 7.547, 4.857], [6.225, 6.42, 2.18], [2.746, 0.298, 7.088], [8.884, 6.345, 6.937], [2.587, 10.183, 2.107], [4.866, 0.238, 1.346], [9.831, 5.104, 9.54], [8.356, 4.406, 1.6], [7.296, 1.683, 1.264], [7.349, 1.092, 9.263], [0.742, 5.275, 7.516], [2.439, 2.803, 2.985], [9.86, 0.026, 9.301], [8.465, 6.888, 0.553], [7.973, 9.464, 10.753], [0.896, 6.731, 9.497], [6.019, 6.105, 6.796], [1.677, 8.957, 4.785], [7.785, 9.661, 7.959], [2.02, 1.1, 10.157], [6.408, 3.727, 10.865], [10.061, 7.688, 2.31]]}}, "structure_relaxed_by_dft": {"cubic_cell_side_angstrom": 10.902, "positions_angstrom": {"Al": [[7.504, 5.978, 5.857], [0.455, 10.05, 5.382], [4.28, 9.713, 2.217], [6.435, 3.447, 4.612], [3.205, 7.092, 0.665], [4.532, 5.253, 6.054], [9.092, 8.887, 1.226], [9.058, 9.261, 9.256], [0.564, 3.612, 6.971], [6.449, 0.725, 5.291], [0.606, 8.433, 9.247], [9.885, 3.543, 1.742], [2.842, 2.552, 9.922], [8.97, 3.345, 4.689], [2.106, 5.612, 8.751], [3.485, 9.897, 7.963], [4.873, 5.442, 2.878], [6.371, 10.654, 8.39], [10.865, 3.578, 9.708], [10.262, 6.313, 8.072], [6.886, 3.339, 1.638], [6.76, 8.81, 3.873]], "Lu": [[3.014, 10.228, 10.769], [0.94, 0.51, 8.319], [4.904, 7.156, 8.27], [7.886, 5.199, 10.377], [4.062, 1.984, 6.738], [4.27, 1.877, 2.708], [5.651, 1.466, 10.559], [10.799, 6.628, 0.56], [8.936, 1.295, 7.61], [9.19, 0.313, 3.715], [8.966, 0.769, 0.194], [8.82, 8.59, 6.326], [2.159, 4.102, 1.42], [8.236, 6.38, 2.864], [1.016, 2.352, 4.432], [6.451, 7.934, 0.562], [0.703, 9.245, 2.696], [3.567, 8.073, 4.964], [4.565, 4.709, 10.35]], "N": [[5.636, 3.622, 2.929], [10.625, 2.553, 8.226], [2.012, 9.469, 9.007], [9.818, 10.497, 1.81], [4.139, 6.048, 4.476], [7.744, 2.026, 5.102], [4.798, 10.333, 9.292], [1.823, 4.092, 9.941], [3.745, 5.508, 1.374], [7.825, 4.759, 4.548], [10.118, 8.214, 8.062]], "O": [[1.671, 7.725, 1.173], [3.813, 2.731, 0.539], [6.141, 6.367, 9.899], [5.216, 3.644, 5.893], [10.111, 2.716, 0.21], [4.275, 2.651, 8.9], [3.414, 6.601, 9.823], [2.03, 2.849, 6.303], [10.325, 8.653, 10.62], [10.445, 3.516, 5.56], [4.896, 1.198, 4.611], [4.147, 8.62, 6.928], [3.561, 5.536, 7.579], [7.339, 10.209, 4.747], [5.931, 0.634, 6.948], [5.014, 9.046, 3.655], [10.456, 0.053, 6.615], [4.336, 8.469, 0.911], [7.558, 8.691, 2.329], [9.93, 9.29, 4.642], [9.851, 2.611, 3.231], [0.533, 0.371, 4.111], [0.167, 4.816, 1.764], [7.482, 7.491, 4.827], [6.23, 6.416, 2.189], [2.741, 0.288, 7.03], [8.851, 6.293, 6.917], [2.611, 10.184, 2.14], [4.896, 0.216, 1.343], [9.823, 5.105, 9.514], [8.335, 4.388, 1.608], [7.302, 1.673, 1.28], [7.329, 1.078, 9.234], [0.757, 5.291, 7.466], [2.426, 2.811, 3.029], [9.818, 0.012, 9.205], [8.458, 6.883, 0.551], [7.942, 9.454, 10.712], [0.887, 6.723, 9.445], [6.004, 6.088, 6.778], [1.642, 8.893, 4.792], [7.691, 9.545, 7.962], [1.975, 1.103, 10.132], [6.379, 3.696, 10.838], [10.045, 7.679, 2.303]]}}, "run_times": ["melt and quench on the learned potential PET-MAD-S 1.6 (with VASP's single points, to correct its pressure), 6 runs (97 to 102 atoms): 7,724 to 9,796 s each on 4 vCPUs (AMD EPYC).", "r²SCAN+rVV10 relaxation in VASP, 6 runs (97 to 102 atoms): 1,129 to 4,183 s each on 16 vCPUs (AMD EPYC, Intel Xeon).", "r²SCAN response to a field in VASP, 4 runs (97 to 102 atoms): 2,115 to 3,963 s each on 16 vCPUs (AMD EPYC, Intel Xeon).", "r²SCAN+rVV10 force constants in VASP, 4 runs (97 to 102 atoms): 781 to 1,633 s each on 16 vCPUs (AMD EPYC).", "r²SCAN+rVV10 elastic constants in VASP, 6 runs (97 to 102 atoms): 1,300 to 2,760 s each on 16 vCPUs (AMD EPYC, Intel Xeon).", "HSE06 levels in VASP, 4 runs (97 to 102 atoms): 319 to 799 s each on 16 vCPUs (AMD EPYC, Intel Xeon).", "r²SCAN optical spectrum in VASP, 4 runs (97 to 102 atoms): 948 to 1,978 s each on 16 vCPUs (AMD EPYC, Intel Xeon)."]}